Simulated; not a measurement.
{"what": "The passage of one Ag atom through monolayer 1H-WSe₂ with two neighbouring empty Se columns.", "series": ["Metals through monolayer 1H-WSe₂ with two neighbouring empty Se columns (the metal changes)", "Ag through openings in monolayer 1H-WSe₂ (the opening changes)"], "method": "Plane-wave PAW DFT in our DFT code, with a smooth cutoff about 450 eV, Gaussian smearing of 0.01 eV, a dipole correction and a search for lower electronic states at each minimum and top. Structures, and every value that names no other method, are from r²SCAN+rVV10 on Γ alone, at its own lattice constant. The values of HSE06+rVV10, rev-vdW-DF2, RPBE are single points at those structures, and not their own minima or saddles. HSE06's rVV10 has our DFT code's own fitted damping. RPBE has no dispersion. Each value under energies includes the change that r²SCAN+rVV10 gave on a Γ-centred 3×3 k-mesh. The periodic cell is neutral, with one guest, and the sheet free-standing, with no substrate, metal film or field. Energies are static, with no zero-point or thermal terms, and with collinear spin and no spin–orbit coupling.", "search": "The learned potential PET-MAD-S 1.6 proposed the structures: it dropped the atom on up to ten spots of each face (or of one, where they're alike) and put it at 16 random places in the sheet, all within 3.1 Å of the defect's middle, and relaxed 14 ways through, of which 1 had its minima relaxed in DFT. The minima and tops given here were then relaxed in r²SCAN+rVV10, with every atom free and the cell fixed, the tops by a climbing elastic band. The atom was also dropped into the widest channel in r²SCAN+rVV10 itself. The path is the lowest over all those hops, which may be joined through copies by symmetry. Hops that looked far lower than the highest weren't climbed. No path was tried on which the atom stays behind in place of one of the sheet's, so a lower route may exist.", "lab_check": "The barriers are unchecked, as we found no measured one for a metal's passage through a known opening. Against related measurements, mostly on supported sheets or bulk crystals, r²SCAN+rVV10 missed two of our marks. Taking a top under the free atom's energy plus 0.3 eV as passable, it gave 4 of 5 reported outcomes (3 of them inferred with DFT's help), but not the only one that was blocked, Au at bilayer silica. For K on graphene it gave a binding 46% (0.46 eV) stronger, and a height just over 7% lower, than those on graphite, against marks of 25% and 7%. It met our marks on 6 bond lengths in graphene's holes (1.2% off on average; 4 are EXAFS fits of N-doped carbon powders) and on adatoms' sites and magnetism (5 of 6 right, but not Co's site).", "known_errors": "The search can miss a lower path or minimum. A second one, with other random starts and twice the effort, moved 5 of 58 random cases' barriers by over 0.1 eV: one down by 0.4 eV (53%), and four up by 8 to 14%. Another learned potential led DFT to a barrier over 0.1 eV lower in 2 of 27 (by 4 to 5%), and to such a deeper minimum in 1 of 28 (by 7% of its binding). Cells about twice as large moved 10 barriers by 0.05 eV on average (1.5% of their mean, but 45% of the smallest), and their binding energies by up to 7%, though the cases that depend most on the k-mesh weren't among them. In 4 cases VASP, on the same structures, differed by up to 0.02 eV in the barrier (at most 8%) and up to 0.13 eV in the binding energy (29% of that one).", "definitions": "A minimum counts if the guest has pulled none of the sheet's atoms from its place and lies within 3.9 Å of the defect's axis, or else only where no other was found. A landing is the lowest such one that an atom dropped from that side relaxed into, which can lie within the sheet, or at which the proposed paths stopped at over 2.2 Å from the middle on that side, if the way from there has the same top. A barrier is the path's top over that landing, so it leaves out the energy to get away again afterwards. The binding energy is the free atom's and the empty sheet's, less that of the deepest minimum that counts, which needn't lie on the path. A height is over the sheet's middle plane, as that lies about the atom. The solid metal is fcc Ag.", "empty_sheet": {"cell": "W27Se50", "unstrained_lattice_constant_A": 3.299, "faces_are_alike": true, "widest_straight_channel_radius_to_the_nuclei_A": 1.65, "cell_moment_muB": {"r²SCAN+rVV10": 0.0, "HSE06+rVV10": 0.0, "rev-vdW-DF2": 0.0, "RPBE": 0.0}, "highest_filled_and_lowest_empty_level_from_the_upper_vacuum_eV": {"r²SCAN+rVV10": [-5.37, -4.51], "HSE06+rVV10": [-5.61, -4.37]}, "about": "This is the lowest form that was found from starts near the plain cut. One whose atoms have hopped to other sites could be lower.", "largest_move_as_the_opening_relaxed_A": 0.38}, "free_atom_moment_muB": {"r²SCAN+rVV10": 1.0, "HSE06+rVV10": 1.0, "rev-vdW-DF2": 1.0, "RPBE": 1.0}, "energies": {"barrier_from_above_eV": {"r²SCAN+rVV10": 2.0, "HSE06+rVV10": 1.89, "rev-vdW-DF2": 2.1, "RPBE": 2.47}, "binding_energy_eV": {"r²SCAN+rVV10": 2.68, "HSE06+rVV10": 2.71, "rev-vdW-DF2": 2.26, "RPBE": 1.48}, "top_over_the_free_atom_eV": {"r²SCAN+rVV10": -0.68, "HSE06+rVV10": -0.81, "rev-vdW-DF2": -0.16, "RPBE": 1.0}, "deepest_minimum_over_the_solid_metal_eV": {"r²SCAN+rVV10": 0.49}, "top_over_the_solid_metal_eV": {"r²SCAN+rVV10": 2.49}, "deepest_minimum_over_an_adatom_on_the_perfect_sheet_eV": {"r²SCAN+rVV10": -1.97, "HSE06+rVV10": -2.1, "rev-vdW-DF2": -1.68, "RPBE": -1.41}, "top_over_an_adatom_on_the_perfect_sheet_eV": {"r²SCAN+rVV10": 0.03, "HSE06+rVV10": -0.21, "rev-vdW-DF2": 0.42, "RPBE": 1.07}}, "agreement": {"barrier_from_above": "The 4 functionals span 0.58 eV (29% of r²SCAN+rVV10's value), and agree on the sign.", "binding_energy": "The 4 functionals span 1.23 eV (46% of r²SCAN+rVV10's value), and agree on the sign.", "top_over_the_free_atom": "The 4 functionals span 1.81 eV (266% of r²SCAN+rVV10's value), and differ in sign."}, "rates": {"about": "log₁₀ of the passages a second of an atom at the upper landing, by Arrhenius's law with an assumed, and not calculated, attempt frequency of 10¹³ per second. It leaves out getting away on the far side, and the atom's leaving by easier ways.", "at_100_C": {"r²SCAN+rVV10": -14.0, "HSE06+rVV10": -12.5, "rev-vdW-DF2": -15.4, "RPBE": -20.4, "spread_in_decades": 7.8}, "at_400_C": {"r²SCAN+rVV10": -2.0, "HSE06+rVV10": -1.2, "rev-vdW-DF2": -2.7, "RPBE": -5.5, "spread_in_decades": 4.3}}, "landing_from_above": {"height_A": 2.17, "nearest_neighbours_A": {"W": [2.77, 2.81, 2.84]}, "guest_hirshfeld_moment_muB": 0.03, "guest_bader_charge_e": 0.08, "largest_move_of_a_sheet_atom_A": 0.27, "cell_moment_muB": {"r²SCAN+rVV10": 1.0, "HSE06+rVV10": 1.0, "rev-vdW-DF2": 1.0, "RPBE": 1.0}, "highest_filled_and_lowest_empty_level_from_the_upper_vacuum_eV": {"r²SCAN+rVV10": [-4.88, -4.45], "HSE06+rVV10": [-5.16, -4.32]}}, "top_of_the_path": {"height_A": -0.0, "nearest_neighbours_A": {"W": [2.51, 2.52, 2.63]}, "guest_hirshfeld_moment_muB": 0.08, "guest_bader_charge_e": -0.34, "sheet_bonds_opened": ["W–W from 2.80 to 4.68 Å"], "sheet_bonds_made": ["Se–W from 4.11 to 2.64 Å", "Se–W from 4.11 to 2.64 Å"], "largest_move_of_a_sheet_atom_A": 1.58, "cell_moment_muB": {"r²SCAN+rVV10": 1.0, "HSE06+rVV10": 1.0, "rev-vdW-DF2": 1.0, "RPBE": 1.0}, "highest_filled_and_lowest_empty_level_from_the_upper_vacuum_eV": {"r²SCAN+rVV10": [-5.06, -4.61], "HSE06+rVV10": [-5.29, -4.43]}, "energy_of_bending_the_sheet_alone_eV": 3.04}, "path": {"about": "From above to below, in r²SCAN+rVV10, without the finer mesh. Energies count from the landing from above, and the images' include the smearing's entropy.", "steps": [{"minimum_eV": 0.0, "height_A": 2.17, "nearest_neighbours_A": {"W": [2.77, 2.81, 2.84]}}, {"hop": "climbed", "top_eV": 1.95, "images_height_A": [2.17, 1.73, 1.35, 1.09, -0.0, -0.93, -1.35, -1.87, -2.17], "images_eV": [0.0, 0.77, 1.42, 1.33, 1.95, 1.42, 1.42, 0.5, 0.0], "images_cell_moment_muB": [1.0, 1.0, 1.0, 1.0, 1.0, 1.0, 1.0, 1.0, 1.0], "its_dips_relaxed": [{"minimum_eV": 1.29, "height_A": 1.26, "nearest_neighbours_A": {"W": [2.62, 2.66, 2.84], "Se": [2.72]}}]}, {"minimum_eV": 0.0, "height_A": -2.17, "nearest_neighbours_A": {"W": [2.77, 2.81, 2.84]}}], "crosses_this_far_from_the_axis_A": 1.0}, "structures": {"about": "Cartesian positions in Å, from r²SCAN+rVV10, of the guest and of 24 of the sheet's atoms about its way.", "cell": [[14.846, 8.572, 0.0], [-14.846, 8.572, 0.0], [0.0, 0.0, 17.0]], "empty": ["W 2.13 -0.62 0.00", "Se 3.93 -1.40 1.64", "Se 3.93 -1.40 -1.64", "Se -3.95 1.44 1.66", "Se -3.95 1.44 -1.66", "W -0.66 -0.38 0.00", "W -2.23 2.23 0.00", "Se -2.43 4.16 1.64", "Se -2.43 4.16 -1.64", "W 0.53 2.15 0.00", "Se 2.18 1.26 1.67", "Se 2.18 1.26 -1.67", "W -0.82 5.17 0.00", "Se 0.76 4.10 1.64", "Se 0.76 4.10 -1.64", "W 3.99 2.30 0.00", "W -2.34 -3.18 0.00", "Se -0.73 -4.14 1.66", "Se -0.73 -4.14 -1.66", "W 0.82 -3.04 0.00", "Se 2.39 -4.18 1.64", "W -3.93 -0.43 0.00", "Se -2.17 -1.25 1.72", "Se -2.17 -1.25 -1.72"], "landing_from_above": ["Ag -0.83 1.21 2.19", "W 2.16 -0.60 0.02", "Se 3.96 -1.40 1.65", "Se 3.94 -1.39 -1.64", "Se -3.98 1.43 1.66", "Se -3.94 1.44 -1.64", "W -0.55 -0.62 0.04", "W -2.24 2.30 0.02", "Se -2.44 4.22 1.66", "Se -2.42 4.19 -1.64", "W 0.56 2.26 0.03", "Se 2.26 1.30 1.67", "Se 2.19 1.28 -1.64", "W -0.82 5.20 0.01", "Se 0.78 4.18 1.67", "Se 0.76 4.15 -1.65", "W 4.01 2.32 0.00", "W -2.39 -3.25 0.00", "Se -0.75 -4.18 1.65", "Se -0.75 -4.17 -1.66", "W 0.79 -3.06 0.01", "Se 2.39 -4.18 1.65", "W -3.95 -0.45 0.01", "Se -2.23 -1.36 1.72", "Se -2.18 -1.30 -1.67"], "top_of_the_path": ["Ag -0.86 0.53 0.00", "W 2.18 -0.83 0.00", "Se 3.93 -1.44 1.66", "Se 3.94 -1.44 -1.66", "Se -3.97 1.52 1.67", "Se -3.97 1.52 -1.67", "W -0.53 -1.96 0.00", "W -2.42 2.64 0.00", "Se -2.46 4.40 1.72", "Se -2.46 4.40 -1.72", "W 0.62 2.57 0.00", "Se 2.16 1.28 1.59", "Se 2.16 1.28 -1.59", "W -0.84 5.30 0.00", "Se 0.76 4.32 1.72", "Se 0.76 4.33 -1.72", "W 3.97 2.31 0.00", "W -2.72 -3.38 0.00", "Se -0.70 -4.06 1.60", "Se -0.70 -4.06 -1.60", "W 1.31 -3.52 0.00", "Se 2.68 -4.38 1.81", "W -4.00 -0.37 0.00", "Se -2.36 -1.42 1.68", "Se -2.36 -1.42 -1.68"]}, "run_times": ["relaxation with r²SCAN+rVV10 in our DFT code (3 atoms): 8 s on 8 vCPUs (AMD EPYC).", "starting structures, relaxed by the learned potential PET-MAD-S 1.6 (77 atoms): 65 s on 4 vCPUs (AMD EPYC).", "r²SCAN+rVV10 relaxations in our DFT code, with searches for lower electronic states, 22 runs (77 to 78 atoms): 145 to 602 s each on 16 vCPUs (AMD EPYC).", "a search for resting places and paths, by the learned potential PET-MAD-S 1.6 (78 atoms): 992 s on 8 vCPUs (AMD EPYC).", "r²SCAN+rVV10 climbing elastic band in our DFT code, with a search for lower electronic states at its top (78 atoms): 1,840 s on 16 vCPUs (AMD EPYC).", "single points in our DFT code, with searches for lower electronic states, by r²SCAN+rVV10, rev-vdW-DF2, RPBE, 4 runs (1 to 78 atoms): 30 to 910 s each on 16 vCPUs (AMD EPYC, Intel Xeon).", "HSE06+rVV10 single point in our DFT code, started from r²SCAN+rVV10's, with searches for lower electronic states, 3 runs (77 to 78 atoms): 40 to 48 s each on one H200.", "single points in our DFT code, with searches for lower electronic states, by r²SCAN+rVV10 (77 atoms): 606 s on 16 vCPUs (Intel Xeon).", "HSE06+rVV10 single point in our DFT code, started from r²SCAN+rVV10's, with searches for lower electronic states (1 atoms): 14 s on one H100.", "r²SCAN+rVV10 relaxation of the solid metal in our DFT code (1 atoms): 7 s on 8 vCPUs (AMD EPYC)."]}